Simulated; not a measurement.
{"formula": "CaZrGeO5", "space_group": "P-1", "property": "pair of antisites", "of": {"defect": "Ge and Zr on each other's sites", "charge": 0}, "method": {"name": "r²SCAN supercell, relaxed in a fixed cell", "program": "dft", "known_error": "It wasn't checked against measurement; in our tests larger cells changed it by up to 0.52 eV, and may change it by more where the two atoms aren't neighbours or leave their sites."}, "notes": ["Two nearby atoms of unlike elements, from among Ca, Ge and Zr, were exchanged in a supercell of 80 atoms that repeats every 10.5 Å, and all atoms were relaxed in the fixed cell.", "Only the neutral defect was calculated, though in a crystal with a gap a charged one may cost less.", "An element's sites are numbered in the order in which the structure lists them.", "The remaining notes are on the crystal's structure and ground state.", "The gap in r²SCAN is typically 20 to 30% too narrow, by our tests."], "structure": {"cell": {"a": 5.579, "b": 5.79, "c": 7.469, "alpha": 104.42, "beta": 101.78, "gamma": 107.29}, "sites": [["Ca", "2i", 0.3462, 0.6811, 0.2052], ["Zr", "1a", 0, 0, 0], ["Zr", "1b", 0, 0, 0.5], ["Ge", "2i", 0.3148, 0.6747, 0.7508], ["O", "2i", 0.0734, 0.6627, 0.8728], ["O", "2i", 0.1028, 0.9303, 0.2509], ["O", "2i", 0.2829, 0.3748, 0.6045], ["O", "2i", 0.3112, 0.891, 0.6251], ["O", "2i", 0.3975, 0.2459, 0.0567]], "relaxed_in": "r²SCAN", "starting_structure": "a calculated one from the Materials Project"}, "values": {"energy_to_exchange_two_nearby_atoms_eV": 1.6}, "ground_state": {"method": "r²SCAN", "program": "dft", "energy_above_hull_meV_per_atom": 10, "magnetic_order": "none"}, "notes_on_the_results": {"notes": ["The cheapest pair is Ge–Zr1 (3.56 Å), whose exchange takes 1.60 eV.", "The mean distance to the atoms that were nearest to each site goes from 1.76 to 1.97 Å with Zr on Ge's site (4 O) and from 2.10 to 1.93 Å with Ge on Zr1's site (6 O, which end at 1.82 to 2.01 Å). The only distance that shortens by 0.4 Å or more, to under 3.6 Å, is O–Zr, from 3.38 to 2.68 Å.", "The crystal's gap in r²SCAN is 4.53 eV, and the swap leaves no level deep in it, and no free electrons or holes. Its filled levels lie up to about 0.2 eV above the valence band.", "One Ca lies 6.2 Å away, about as far as the supercell reaches, yet its bond to one O, which is 5.5 Å from the defect, goes from 2.69 to 2.83 Å. So the distortion may be that of the defect and its copies together, and a lone one's may differ. A learned potential (PET-OMat) gave DFT its first guesses, and found no other low minimum by pushing the atoms around this pair, leaving aside any in which it goes back. Also relaxed: Ge–Zr2 (3.54 Å), 0.07 eV higher; Ge–Zr1 (3.41 Å), 0.08 eV higher; Ge–Zr2 (3.58 Å), 0.25 eV higher; Ca–Zr1 (3.44 Å), 0.61 eV higher; Ca–Zr1 (3.59 Å), 1.07 eV higher. Further pairs were relaxed only with that potential, which puts Ca–Zr2 (3.50 Å), Ca–Zr2 (3.72 Å), Ca–Ge (3.21 Å) and 2 more higher, though it can misrank them."]}, "run_times": {"this_property": ["The learned potential PET-OMat, relaxations of a supercell with an antisite pair (80 atoms, 11 defect positions): 74 s on 16 vCPUs (AMD EPYC).", "r²SCAN relaxation in a fixed cell, 7 runs (80 atoms, 8 k-points): from 36 s (5 steps) to 69 s (6 steps) on 16 vCPUs (Intel Xeon), summing to 6.6 min.", "r²SCAN single point, 15 runs (80 atoms): from 37 s (3×3×3 k-mesh) to 1.8 min (8 k-points, spin-polarised) on 16 vCPUs, summing to 17 min.", "r²SCAN single point, 2 runs (16 atoms): 13 s (40 k-points) and 26 s (135 k-points) on 4 vCPUs.", "Together these used 6.7 vCPU-hours.", "Its runs, timed or not, include those on the perfect crystal."]}}